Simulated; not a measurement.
{"formula": "CaYSn6", "space_group": "P4/mmm", "property": "Bader charges", "method": {"name": "r²SCAN, with Bader's analysis of the density", "program": "our DFT code", "known_error": "In our tests on over 100 crystals, our DFT code's and VASP's mean charges of an element differed by 0.01 e in the median, and by about 0.3 e at most, in perchlorates, where our DFT code's match a calculation with all the electrons."}, "notes": ["Sites are numbered by element in the order of the structure's list, and are given only where an element's atoms differ by 0.05 e or more.", "A Bader charge is not an oxidation state: in a salt it's usually smaller, and in an alloy it also counts how the atoms share the space.", "Our own script averages the atoms' charges, and gives any maximum of the density on a bond between two like atoms of a non-metal or metalloid to those atoms.", "Electrons between the atoms, as in an electride, count as an atom's unless the density has a maximum there.", "The values leave out spin–orbit coupling.", "The remaining notes are on the crystal's structure and ground state.", "r²SCAN puts grey tin, the reference for Sn, about 0.1 eV per atom too far below white tin, the metal (against the real difference in Mehl et al., arXiv:2010.07168). So a metal's formation energy can be about 0.1 eV too high for each Sn atom, as our fit to measured intermetallics also finds, with a wide scatter. That changes its energy above the hull only where elemental Sn is a competing phase."], "structure": {"cell": {"a": 4.698, "c": 9.501}, "sites": [["Ca", "1a", 0, 0, 0], ["Y", "1b", 0, 0, 0.5], ["Sn", "1c", 0.5, 0.5, 0], ["Sn", "1d", 0.5, 0.5, 0.5], ["Sn", "4i", 0, 0.5, 0.2514]], "relaxed_in": "r²SCAN", "starting_structure": "a calculated one from the Alexandria database"}, "values": {"mean_charges_e": {"Ca": 1.34, "Y": 1.56, "Sn": -0.48}, "charges_of_unlike_sites_e": {"Sn1": -0.46, "Sn2": -0.54, "Sn3": -0.47}, "mean_basin_volumes_Å3": {"Ca": 14.3, "Y": 17.3, "Sn": 29.7}}, "ground_state": {"method": "r²SCAN", "program": "our DFT code", "energy_above_hull_meV_per_atom": 59, "magnetic_order": "none"}, "run_times": {"this_property": ["Our DFT code, r²SCAN single point with Bader charges (8 atoms, 432 k-points): 20 s on 4 vCPUs (AMD EPYC)."]}}